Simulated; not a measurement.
{"series": "Ions by the loss of X from Al(iBu)X, in the gas", "what_changes": "the ligand X", "about": "These values are gathered from the members' own records, and the series may have further members that aren't given here. A pair of members is compared in the methods that have both. The methods disagree on it if two put it in opposite orders, each by more than any stated margin, and it's otherwise too close to tell if one is within that margin. Signs are counted likewise. A percentage is null where the mean size is within the margin. Agreement between methods doesn't show that they're right.", "quantities": [{"quantity": "the threshold at 0 K of dissociative attachment, with the electron on what is lost, in eV", "methods_and_checks": ["A threshold is the least energy that an electron has to bring for the parts at rest, with no barrier or resonance calculated, and a negative one means that the step gives out energy. Single points in PySCF, in a triple-zeta basis with diffuse functions (quadruple zeta for CCSD(T)), on ωB97X-D3(BJ) structures, with a shared spin–orbit shift and, unless the value is vertical, zero-point energy. A member may never have been made. Each ion has the lowest form that any start reached. Other isomers weren't searched for, and may lie lower. Thresholds of attachment aren't checked against measurements."], "members": [{"member": "e⁻ + AlH(iBu) → Al(iBu) + H⁻ (X = H)", "ωB97M-V": 1.15, "PBE0-D3(BJ)": 1.5, "r²SCAN-D4": 1.61, "B2GP-PLYP-D3(BJ)": 1.5, "CCSD(T)": 1.28}, {"member": "e⁻ + AlMe(iBu) → Al(iBu) + CH3⁻ (X = Me)", "ωB97M-V": 1.79, "PBE0-D3(BJ)": 2.12, "r²SCAN-D4": 2.21, "B2GP-PLYP-D3(BJ)": 1.96, "CCSD(T)": 1.84}, {"member": "e⁻ + Al(iBu)2 → Al(iBu) + iBu⁻ (X = iBu, isobutyl)", "ωB97M-V": 1.62, "PBE0-D3(BJ)": 1.93, "r²SCAN-D4": 1.98, "B2GP-PLYP-D3(BJ)": 1.79, "CCSD(T)": 1.66}], "agreement": {"margin": 0.05, "all methods": {"on_each_member's_sign": {"agree": 3, "disagree": 0}, "on_each_pair's_order": {"agree": 3, "disagree": 0}}, "PBE0-D3(BJ) against ωB97M-V": {"on_each_member's_sign": {"agree": 3, "disagree": 0}, "on_each_pair's_order": {"agree": 3, "disagree": 0}, "mean_difference": 0.33, "mean_absolute_difference_as_percent_of_the_mean_size": 21.7, "mean_absolute_difference_in_changes_between_members_as_percent_of_their_mean_size": 6.3}, "r²SCAN-D4 against ωB97M-V": {"on_each_member's_sign": {"agree": 3, "disagree": 0}, "on_each_pair's_order": {"agree": 3, "disagree": 0}, "mean_difference": 0.413, "mean_absolute_difference_as_percent_of_the_mean_size": 27.2, "mean_absolute_difference_in_changes_between_members_as_percent_of_their_mean_size": 15.6}, "B2GP-PLYP-D3(BJ) against ωB97M-V": {"on_each_member's_sign": {"agree": 3, "disagree": 0}, "on_each_pair's_order": {"agree": 3, "disagree": 0}, "mean_difference": 0.23, "mean_absolute_difference_as_percent_of_the_mean_size": 15.1, "mean_absolute_difference_in_changes_between_members_as_percent_of_their_mean_size": 28.1}, "CCSD(T) against ωB97M-V": {"on_each_member's_sign": {"agree": 3, "disagree": 0}, "on_each_pair's_order": {"agree": 3, "disagree": 0}, "mean_difference": 0.0733, "mean_absolute_difference_as_percent_of_the_mean_size": 4.8, "mean_absolute_difference_in_changes_between_members_as_percent_of_their_mean_size": 14.1}}}, {"quantity": "the threshold at 0 K of dissociative ionisation, in eV", "methods_and_checks": ["A threshold is the least energy that an electron has to bring for the parts at rest, with no barrier or resonance calculated, and a negative one means that the step gives out energy. Single points in PySCF, in a triple-zeta basis with diffuse functions (quadruple zeta for CCSD(T)), on ωB97X-D3(BJ) structures, with a shared spin–orbit shift and, unless the value is vertical, zero-point energy. A member may never have been made. Each ion has the lowest form that any start reached. Other isomers weren't searched for, and may lie lower. The check that follows covers only the members that are marked as within it. On 16 measured thresholds of dissociative ionisation (of halomethanes, three hydrides and three carbonyls), ωB97M-V is off by a mean of 0.25 eV (2.1%), which passes the limit of 3% that was set beforehand, as do its trends."], "members": [{"member": "e⁻ + AlH(iBu) → Al(iBu)⁺ + H + 2 e⁻ (X = H)", "ωB97M-V": 9.06, "PBE0-D3(BJ)": 9.1, "r²SCAN-D4": 9.23, "B2GP-PLYP-D3(BJ)": 9.13, "CCSD(T)": 9.31}, {"member": "e⁻ + AlMe(iBu) → Al(iBu)⁺ + CH3 + 2 e⁻ (X = Me)", "ωB97M-V": 8.99, "PBE0-D3(BJ)": 9.07, "r²SCAN-D4": 9.03, "B2GP-PLYP-D3(BJ)": 9.04, "CCSD(T)": 9.2}, {"member": "e⁻ + Al(iBu)2 → Al(iBu)⁺ + iBu + 2 e⁻ (X = iBu, isobutyl)", "ωB97M-V": 8.83, "PBE0-D3(BJ)": 8.88, "r²SCAN-D4": 8.84, "B2GP-PLYP-D3(BJ)": 8.9, "CCSD(T)": 9.07}], "agreement": {"margin": 0.05, "all methods": {"on_each_member's_sign": {"agree": 3, "disagree": 0}, "on_each_pair's_order": {"agree": 2, "disagree": 0, "too_close_to_tell": 1}}, "PBE0-D3(BJ) against ωB97M-V": {"on_each_member's_sign": {"agree": 3, "disagree": 0}, "on_each_pair's_order": {"agree": 2, "disagree": 0, "too_close_to_tell": 1}, "mean_difference": 0.0567, "mean_absolute_difference_as_percent_of_the_mean_size": 0.6, "mean_absolute_difference_in_changes_between_members_as_percent_of_their_mean_size": 17.4}, "r²SCAN-D4 against ωB97M-V": {"on_each_member's_sign": {"agree": 3, "disagree": 0}, "on_each_pair's_order": {"agree": 3, "disagree": 0}, "mean_difference": 0.0733, "mean_absolute_difference_as_percent_of_the_mean_size": 0.8, "mean_absolute_difference_in_changes_between_members_as_percent_of_their_mean_size": 69.6}, "B2GP-PLYP-D3(BJ) against ωB97M-V": {"on_each_member's_sign": {"agree": 3, "disagree": 0}, "on_each_pair's_order": {"agree": 3, "disagree": 0}, "mean_difference": 0.0633, "mean_absolute_difference_as_percent_of_the_mean_size": 0.7, "mean_absolute_difference_in_changes_between_members_as_percent_of_their_mean_size": 8.7}, "CCSD(T) against ωB97M-V": {"on_each_member's_sign": {"agree": 3, "disagree": 0}, "on_each_pair's_order": {"agree": 3, "disagree": 0}, "mean_difference": 0.233, "mean_absolute_difference_as_percent_of_the_mean_size": 2.6, "mean_absolute_difference_in_changes_between_members_as_percent_of_their_mean_size": 17.4}}}]}